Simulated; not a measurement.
{"formula": "Ag4Br2Cl5", "space_group": "P-1", "property": "relaxed structure and formation energy", "method": {"name": "r²SCAN+rVV10", "program": "dft"}, "notes": ["A learned potential took the relaxation's first steps, and DFT finished it. No distortion of lower symmetry was looked for, except any that an order of spins or orbitals brings, so the crystal may be unstable against one.", "The hull is built from a list of measured and predicted phases of these elements, in the same method. Most of those were relaxed by a learned potential and then loosely by DFT, which in a few left the potential's cell as it was.", "In our tests the cohesive energies of 22 transition metals missed by 0.4 eV per atom on average, and a compound carries its elements' errors in proportion.", "The states at the Fermi level are averaged over about 0.1 eV.", "A label such as Ag1 counts that element's sites, in the structure's order.", "The formation energy is relative to fcc Ag, solid Br₂ and Cl₂ molecules.", "Our list of phases has no other structure of this formula, so none was compared."], "caution": "Some of these results are doubtful; see the notes after them.", "structure": {"cell": {"a": 6.512, "b": 6.953, "c": 7.039, "alpha": 77.38, "beta": 70.16, "gamma": 69.54}, "sites": [["Ag", "2i", 0.2467, 0.6035, 0.2616], ["Ag", "2i", 0.3646, 0.0526, 0.7831], ["Br", "2i", 0.247, 0.9087, 0.4394], ["Cl", "1a", 0, 0, 0], ["Cl", "2i", 0.1848, 0.3908, 0.6453], ["Cl", "2i", 0.4367, 0.2784, 0.0697]], "relaxed_in": "r²SCAN+rVV10", "before_relaxation": {"source": "a calculated one from the Alexandria database", "space_group": "P-1", "cell": {"a": 6.856, "b": 7.144, "c": 7.734, "alpha": 73.9, "beta": 65.14, "gamma": 65.14}, "sites": [["Ag", "2i", 0.2376, 0.6115, 0.2493], ["Ag", "2i", 0.3748, 0.0485, 0.7914], ["Br", "2i", 0.2346, 0.9012, 0.4239], ["Cl", "1a", 0, 0, 0], ["Cl", "2i", 0.1948, 0.3657, 0.6201], ["Cl", "2i", 0.4203, 0.2852, 0.0611]]}}, "values": {"formation_energy_eV_per_atom": -0.484, "energy_above_hull_meV_per_atom": 63, "cohesive_energy_eV_per_atom": 2.5, "band_gap_eV": 0.0, "states_at_fermi_level_per_eV_per_atom": 0.45, "unenhanced_sommerfeld_coefficient_mJ_per_K2_per_mol_of_atoms": 1.06, "density_g_per_cm3": 4.57, "volume_Å3_per_atom": 25.37, "magnetic_order": "none", "dimensions_of_bonding": 3, "is_polar": false, "nearest_neighbours_Å": {"Ag–Cl": 2.39, "Ag–Br": 2.55}, "neighbours": {"Ag1": "5 Cl (4 at 2.59 to 2.75 and 1 at 3.20 Å) and 1 Br at 2.69 Å", "Ag2": "4 Cl (3 at 2.39 to 2.45 and 1 at 3.05 Å) and 2 Br at 2.55 and 3.21 Å [AgCl₄Br₂ octahedron, uneven bonds, angles 83 to 100°]", "Br": "3 Ag (1 at 2.55, 1 at 2.69 and 1 at 3.21 Å) and 1 Br at 2.91 Å", "Cl1": "4 Ag (2 at 2.45 and 2 at 3.20 Å, the nearest two 180° apart)", "Cl2": "3 Ag (1 at 2.39, 1 at 2.65 and 1 at 2.75 Å)", "Cl3": "4 Ag at 2.41 to 3.05 Å"}, "shortest_distances_of_other_pairs_Å": {"Ag–Ag": 3.84}, "lowest_mixture_of_other_formulas": [{"formula": "Ag3Cl4", "space_group": "P-1", "share_of_atoms": 0.742, "formation_energy_eV_per_atom": -0.66, "structure_is_by_analogy": true}, {"formula": "Br2", "share_of_atoms": 0.151}, {"formula": "Ag3Br2Cl2", "space_group": "P-1", "share_of_atoms": 0.106, "formation_energy_eV_per_atom": -0.531, "structure_is_from": "OQMD"}], "energy_above_that_mixture_meV_per_atom": 63}, "notes_on_the_results": {"notes": ["Through its 1 Br and 5 Cl, Ag1 shares edges with 5 Ag, and corners with 5 Ag (Ag–Cl/Br–Ag 123 to 180°). Through its 2 Br and 4 Cl, Ag2 shares edges with 5 Ag, and corners with 5 Ag (Ag–Cl/Br–Ag 123 to 180°).", "No lower state came from starting with parallel or opposed spins.", "By the formula's charges, there are holes on its Ag or its anions, which r²SCAN+rVV10 may spread too far. So the real crystal may have moments or a gap, as most other salts with such holes do in our calculations."], "on_the_method": {"known_error": "On compounds with a large volume per atom in our tests, it missed measured formation enthalpies by 0.06 eV per atom and volumes by 1.7% on average. Its competing phases and elements may have used any of our builds. Put on one zero, their energies agreed within 0.13 meV per atom in nine of ten, but about one magnetic run in fifty ended in another state."}}, "run_times": {"relaxation_and_ground_state": ["The learned potential PET-MAD, first guess at the structure, which DFT may not use (11 atoms): 8 s on 4 vCPUs (AMD EPYC).", "r²SCAN+rVV10 single point, 17 runs: from 8 s (11 atoms, 120 k-points, spin-polarised, light settings) to 41 s (11 atoms, 378 k-points) on 16 vCPUs, summing to 5.9 min.", "r²SCAN+rVV10 relaxation, 2 runs (11 atoms, 150 k-points): 15 s (2 steps) and 47 s (9 steps) on 16 vCPUs (Intel Xeon).", "r²SCAN+rVV10 single point with band energies (11 atoms, 175 k-points, bands at 434 k-points): 13 s on 16 vCPUs (AMD EPYC).", "Together these used 1.9 vCPU-hours."]}}